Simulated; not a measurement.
{"formula": "Ba3TeO6", "space_group": "R-3", "property": "electric field gradients and quadrupole couplings", "method": {"name": "r²SCAN", "program": "dft", "known_error": "In our tests on 74 crystals, 83 quadrupole couplings of various elements lay typically 10% from the measured ones, and within 25% four times in five, though small ones can be far off."}, "notes": ["The gradients are for atoms at rest. Vzz is the tensor's principal value of largest size. A coupling is the size of eQVzz/h, for the isotope's tabulated quadrupole moment Q (Stone, IAEA, INDC(NDS)-0833, 2021). A site's number counts its element's sites in the structure's order.", "Spin–orbit coupling is left out, which can move the gradients at and beside Te. In our tests it moved some heavy elements' by next to nothing, and Bi's in Bi₂Se₃ by over half.", "The remaining notes are on the crystal's structure and ground state.", "The gap in r²SCAN is typically 20 to 30% too narrow, by our tests."], "caution": "The crystal's structure or ground state is in some doubt; see the notes after the results.", "structure": {"cell": {"a": 6.321, "c": 14.812}, "sites": [["Ba", "3a", 0, 0, 0], ["Ba", "6c", 0, 0, 0.2564], ["Te", "3b", 0, 0, 0.5], ["O", "18f", 0.0573, 0.454, 0.2425]], "relaxed_in": "r²SCAN", "starting_structure": "a calculated one, made by putting other elements into a structure from the Materials Project or the Crystallography Open Database and relaxing it with the learned potential PET-OMat"}, "values": {"sites": {"Ba1": {"Vzz_1e21_V_per_m2": 8.33, "asymmetry": 0.0, "isotope": "137Ba", "quadrupole_coupling_size_MHz": 47.6, "highest_NQR_line_MHz": 23.8}, "Ba2": {"Vzz_1e21_V_per_m2": 6.42, "asymmetry": 0.0, "isotope": "137Ba", "quadrupole_coupling_size_MHz": 36.6, "highest_NQR_line_MHz": 18.3}, "Te": {"Vzz_1e21_V_per_m2": -0.24, "asymmetry": 0.0}, "O": {"Vzz_1e21_V_per_m2": 9.63, "asymmetry": 0.18, "Vzz_axis": "towards a neighbouring Te", "isotope": "17O", "quadrupole_coupling_size_MHz": 5.96, "highest_NQR_line_MHz": 1.78}}}, "ground_state": {"method": "r²SCAN", "program": "dft", "energy_above_hull_meV_per_atom": 17, "magnetic_order": "none"}, "notes_on_the_results": {"notes": ["By Löwdin's projections, O's p orbital along the axis of Vzz holds 1.50 electrons, and the two across it 1.77 each on average. These counts move charge from anions to cations, so they compare only between sites with like neighbours, and to about 0.03 electron. In our tests such counts followed large changes of a gradient, but not always those of about 10%.", "The remaining notes are on the crystal's structure and ground state.", "The crystal lies 17 meV per atom above another structure of this formula, one built by analogy with a form of Sr₃TeO₆, in space group P-1."]}, "run_times": {"this_property": ["r²SCAN single point with electric field gradients (10 atoms, 6×6×6 k-mesh): 9 s on 4 vCPUs (AMD EPYC).", "r²SCAN single point (10 atoms, 6×6×6 k-mesh): 12 s on 4 vCPUs (AMD EPYC).", "Together these used 84 vCPU-seconds."]}}